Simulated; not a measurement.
{"formula": "Sc3PtC4", "space_group": "Immm", "property": "relaxed structure and formation energy", "method": {"name": "r²SCAN", "program": "dft", "known_error": "On alloys and other crystals with few anions or none in our tests, it missed measured formation enthalpies by 0.05 eV per atom and volumes by 1.5% on average. Its competing phases and elements may have used any of our builds. Put on one zero, their energies agreed within 0.13 meV per atom in nine of ten, but about one magnetic run in fifty ended in another state."}, "notes": ["A learned potential took the relaxation's first steps, and DFT finished it. No distortion of lower symmetry was looked for, except any that an order of spins or orbitals brings, so the crystal may be unstable against one.", "The values with spin–orbit coupling rest on a further run, with no atom moved. All the others leave it out.", "The hull is built from a list of measured and predicted phases of these elements, in the same method. Most of those were relaxed by a learned potential and then loosely by DFT, which in a few left the potential's cell as it was.", "In our tests the cohesive energies of 22 transition metals missed by 0.4 eV per atom on average, and a compound carries its elements' errors in proportion.", "The states at the Fermi level are averaged over about 0.1 eV.", "A label such as Sc1 counts that element's sites, in the structure's order.", "The formation energy is relative to hcp Sc (ferromagnetic in r²SCAN, unlike the real metal; the moments lower that metal by about 40 meV per Sc atom), fcc Pt and graphite.", "Our list of phases has no other structure of this formula, so none was compared."], "structure": {"cell": {"a": 3.477, "b": 4.469, "c": 12.114}, "sites": [["Sc", "2a", 0, 0, 0], ["Sc", "4j", 0.5, 0, 0.3095], ["Pt", "2c", 0.5, 0.5, 0], ["C", "8l", 0, 0.3367, 0.3716]], "relaxed_in": "r²SCAN", "before_relaxation": {"source": "a calculated one from the Open Quantum Materials Database", "space_group": "Immm", "cell": {"a": 3.476, "b": 4.488, "c": 12.174}, "sites": [["Sc", "2a", 0, 0, 0], ["Sc", "4j", 0.5, 0, 0.3093], ["Pt", "2c", 0.5, 0.5, 0], ["C", "8l", 0, 0.3376, 0.3718]]}}, "values": {"formation_energy_eV_per_atom": -0.583, "energy_above_hull_meV_per_atom": 70, "cohesive_energy_eV_per_atom": 6.61, "band_gap_eV": 0.0, "states_at_fermi_level_per_eV_per_atom": 0.17, "unenhanced_sommerfeld_coefficient_mJ_per_K2_per_mol_of_atoms": 0.4, "density_g_per_cm3": 6.67, "volume_Å3_per_atom": 11.77, "magnetic_order": "none", "formation_energy_with_spin_orbit_eV_per_atom": -0.582, "band_gap_with_spin_orbit_eV": 0.0, "states_at_fermi_level_with_spin_orbit_per_eV_per_atom": 0.17, "dimensions_of_bonding": 3, "is_polar": false, "nearest_neighbours_Å": {"C–C": 1.46, "Pt–C": 2.16, "Sc–C": 2.31}, "neighbours": {"Sc1": "8 C at 2.44 Å, 4 Pt at 2.83 Å and 6 Sc (4 at 3.21 and 2 at 3.48 Å)", "Sc2": "6 C (2 at 2.31 and 4 at 2.42 Å), 2 Pt at 2.89 Å and 8 Sc (4 at 3.18, 2 at 3.21 and 2 at 3.48 Å)", "Pt": "4 C at 2.16 Å and 8 Sc (4 at 2.83 and 4 at 2.89 Å)", "C": "1 C at 1.46 Å, 1 Pt at 2.16 Å and 5 Sc (1 at 2.31, 2 at 2.42 and 2 at 2.44 Å)"}, "shortest_distances_of_other_pairs_Å": {"Pt–Pt": 3.48}, "lowest_mixture_of_other_formulas": [{"formula": "Sc3C4", "space_group": "P4/mnc", "share_of_atoms": 0.583, "formation_energy_eV_per_atom": -0.554, "structure_is_from": "the Materials Project"}, {"formula": "ScPt", "space_group": "Cmcm", "share_of_atoms": 0.25, "formation_energy_eV_per_atom": -1.32, "structure_is_from": "OQMD"}, {"formula": "C", "share_of_atoms": 0.167}], "energy_above_that_mixture_meV_per_atom": 70}, "notes_on_the_results": {"notes": ["Through its 8 C, Sc1 shares faces with 2 Sc, edges with 8 Sc and 4 Pt, and corners with 8 Sc. Through its 6 C, Sc2 shares edges with 10 Sc and 2 Pt, and corners with 4 Sc (Sc–C–Sc 154°) and 2 Pt. Through its 4 C, Pt shares edges with 8 Sc, and corners with 4 Sc.", "The ScPt in the mixture lies 15 meV per atom below a measured form, which is in space group Pm-3m (COD 1523662).", "The relaxed crystal is itself among the listed phases, one built by analogy with a form of Sc₃NiC₄.", "No lower state came from starting with parallel spins."]}, "run_times": {"relaxation_and_ground_state": ["The learned potential PET-MAD, first guess at the structure, which DFT may not use (8 atoms): 14 s on 4 vCPUs (Intel Xeon).", "r²SCAN single point, 5 runs (8 atoms): from 6 s (320 k-points, light settings) to 19 s (960 k-points) on 4 vCPUs (AMD EPYC), summing to 52 s.", "r²SCAN relaxation (8 atoms, 405 k-points, 6 steps): 8 s on 16 vCPUs (AMD EPYC).", "r²SCAN single point with band energies (8 atoms, 480 k-points, bands at 408 k-points): 6 s on 16 vCPUs (AMD EPYC).", "r²SCAN single point with density of states (8 atoms, 243 k-points, 1,944-point k-mesh for the density of states): 6 s on 16 vCPUs (AMD EPYC).", "r²SCAN+SOC single point with density of states (8 atoms, 243 k-points, 1,944-point k-mesh for the density of states): 21 s on 16 vCPUs (AMD EPYC).", "Together these used 15 vCPU-minutes."]}}